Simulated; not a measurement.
{"formula": "Pb3Mg3(TeO6)(PO4)2", "space_group": "P321", "property": "band gap", "method": {"name": "HSE06, without phonons or spin–orbit coupling, but for the values that name the coupling", "program": "dft", "known_error": "In our tests on 56 compounds of Tl, Pb or Bi, HSE06 without spin–orbit coupling missed the measured gap by 0.5 eV on average, and was usually too wide."}, "notes": ["HSE06's band edges were sought on its k-mesh, at points where the ground state's bands lie at or near their edges, and where its own levels pointed to a narrower gap. So a place that symmetry doesn't fix is usually taken from those bands, and is only rough.", "The change that spin–orbit coupling makes to the gap is from HSE06 made self-consistent with it.", "In our tests on 16 gaps under 4 eV, HSE06 with the coupling was 0.2 eV narrower than measured on average, and it can be 1 eV narrower in an ionic crystal.", "Coordinates of k are in the reciprocal axes of the conventional cell."], "values": {"band_gap_eV": 4.75, "gap_type": "indirect", "valence_top_at": "near k = (0, 0, 0.17)", "conduction_bottom_at": "A", "least_direct_gap_eV": 4.96, "least_direct_gap_at": "near k = (0, 0, 0.46)", "band_gap_with_spin_orbit_eV": 4.48, "least_direct_gap_with_spin_orbit_eV": 4.71}, "measured": ["Measured: band gap 4.96 eV (trigonal)."], "structure": {"cell": {"a": 8.426, "c": 5.217}, "sites": [["Pb", "3e", 0.4026, 0, 0], ["Mg", "3f", 0.7493, 0, 0.5], ["P", "2d", "1/3", "2/3", 0.5472], ["Te", "1a", 0, 0, 0], ["O", "2d", "1/3", "2/3", 0.2542], ["O", "6g", 0.0878, 0.213, 0.2147], ["O", "6g", 0.1954, 0.7199, 0.6576]], "relaxed_in": "r²SCAN", "starting_structure": "a measured one from the Crystallography Open Database"}, "ground_state": {"method": "r²SCAN", "program": "dft", "energy_above_hull_meV_per_atom": 0, "band_gap_eV": 3.91, "band_gap_with_spin_orbit_eV": 3.65, "magnetic_order": "none"}, "run_times": {"this_property": ["HSE06 single point with band energies, 2 runs (23 atoms): 34 s (16 k-points, bands at 2 k-points) and 57 s (36 k-points, bands at 4 k-points) on 16 vCPUs (AMD EPYC).", "HSE06+SOC single point with band energies (23 atoms, 16 k-points, bands at 2 k-points): 3.4 min on 32 vCPUs (AMD EPYC).", "Together these used 2.2 vCPU-hours."]}}